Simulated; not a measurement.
{"formula": "KLiThBr6", "space_group": "P-31c", "property": "electric field gradients and quadrupole couplings", "method": {"name": "r²SCAN+rVV10", "program": "dft", "known_error": "In our tests on 74 crystals, 83 quadrupole couplings of various elements lay typically 10% from the measured ones, and within 25% four times in five, though small ones can be far off."}, "notes": ["The gradients are for atoms at rest. Vzz is the tensor's principal value of largest size. A coupling is the size of eQVzz/h, for the isotope's tabulated quadrupole moment Q (Stone, IAEA, INDC(NDS)-0833, 2021).", "Spin–orbit coupling is left out, which can move the gradients at and beside Th. In our tests it moved some heavy elements' by next to nothing, and Bi's in Bi₂Se₃ by over half.", "We haven't compared a gradient at Th with measurement, so the known error doesn't cover it.", "The remaining notes are on the crystal's structure and ground state.", "The gap of a halide in r²SCAN+rVV10 is typically 25 to 35% too narrow, by our tests.", "With spin–orbit coupling a gap in r²SCAN+rVV10 is usually too narrow, so it needn't be nearer the real one than the gap without."], "caution": "Some of these results are doubtful; see the notes after them.", "structure": {"cell": {"a": 7.184, "c": 13.882}, "sites": [["K", "2b", 0, 0, 0], ["Li", "2c", "1/3", "2/3", 0.25], ["Th", "2d", "2/3", "1/3", 0.25], ["Br", "12i", 0.0098, 0.3714, 0.1336]], "relaxed_in": "r²SCAN+rVV10", "starting_structure": "a calculated one from the Alexandria database"}, "values": {"sites": {"K": {"Vzz_1e21_V_per_m2": -0.134, "asymmetry": 0.0, "isotope": "39K", "quadrupole_coupling_size_MHz": 0.196, "highest_NQR_line_MHz": 0.098}, "Li": {"Vzz_1e21_V_per_m2": -0.011, "asymmetry": 0.0, "isotope": "7Li", "quadrupole_coupling_size_MHz": 0.01, "highest_NQR_line_MHz": 0.005}, "Th": {"Vzz_1e21_V_per_m2": 1.45, "asymmetry": 0.0, "isotope": "229Th", "quadrupole_coupling_size_MHz": 109, "highest_NQR_line_MHz": 32.7}, "Br": {"Vzz_1e21_V_per_m2": 6.05, "asymmetry": 0.9, "Vzz_axis": "towards a neighbouring Th", "isotope": "79Br", "quadrupole_coupling_size_MHz": 45.2, "highest_NQR_line_MHz": 25.5}}}, "ground_state": {"method": "r²SCAN+rVV10", "program": "dft", "energy_above_hull_meV_per_atom": 24, "magnetic_order": "none"}, "notes_on_the_results": {"notes": ["By Löwdin's projections, Br's p orbital along the axis of Vzz holds 1.74 electrons, and the two across it 1.86 each on average. These counts move charge from anions to cations, so they compare only between sites with like neighbours, and to about 0.03 electron. In our tests an imbalance of under 0.2 electron followed the gradient poorly.", "Where the asymmetry is near 1, Vzz's sign and axis say little."]}, "run_times": {"this_property": ["r²SCAN+rVV10 single point with electric field gradients (18 atoms, 75 k-points): 12 s on 16 vCPUs (Intel Xeon).", "r²SCAN+rVV10 single point (18 atoms, 75 k-points): 11 s on 16 vCPUs (Intel Xeon).", "Together these used 6.1 vCPU-minutes."]}}